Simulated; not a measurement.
{"formula": "CaMn2(P2O7)2", "space_group": "P1", "property": "relaxed structure and formation energy", "method": {"name": "r²SCAN+U (U = 1.7 eV on Mn)", "program": "dft", "known_error": "On oxides and halides with a U in our tests, it missed measured formation enthalpies by 0.03 eV per atom and volumes by 1% on average. Its competing phases and elements may have used any of our builds. Put on one zero, their energies agreed within 0.13 meV per atom in nine of ten, but about one magnetic run in fifty ended in another state."}, "notes": ["A learned potential took the relaxation's first steps, and DFT finished it. No distortion of lower symmetry was looked for, except any that an order of spins or orbitals brings, so the crystal may be unstable against one.", "The hull is built from a list of measured and predicted phases of these elements, in the same method. Most of those were relaxed by a learned potential and then loosely by DFT, which in a few left the potential's cell as it was.", "The energies of the metals with a U, and of O₂, F₂ and Cl₂, each have a shift that is fitted to measured formation enthalpies.", "A label such as Mn1 counts that element's sites, in the structure's order.", "The formation energy is relative to fcc Ca, Mn's fitted energy, black P (measured enthalpies usually start from red P or else from white P, which lies higher) and O₂'s fitted energy.", "In our tests on oxides, the gap in r²SCAN with a U missed measured ones by 0.5 eV on average, and was about as often too wide as too narrow.", "r²SCAN+U can choose the wrong magnetic order, or give one to a crystal that really has none."], "caution": "Some of these results are doubtful; see the notes after them.", "values": {"formation_energy_eV_per_atom": -2.496, "energy_above_hull_meV_per_atom": 49, "band_gap_eV": 1.36, "gap_is_direct": false, "least_direct_gap_eV": 1.45, "density_g_per_cm3": 3.04, "volume_Å3_per_atom": 12.95, "magnetic_order": "ferromagnetic", "kind_of_order_is_decided_in_this_method": false, "net_moment_μB_per_formula_unit": 8.0, "dimensions_of_bonding": 3, "is_polar": true, "nearest_neighbours_Å": {"P–O": 1.49, "Mn–O": 1.86, "Ca–O": 2.38}, "neighbours": {"Ca": "7 O at 2.38 to 2.78 Å", "Mn1": "6 O (4 at 1.86 to 1.95 and 2 at 2.25 to 2.48 Å) [MnO₆ octahedron, uneven bonds, angles 75 to 100°]", "Mn2": "6 O (5 at 1.88 to 2.12 and 1 at 2.39 Å) [MnO₆ octahedron, uneven bonds, angles 77 to 103°]", "P1, P2, P3 and P4": "4 O at 1.49 to 1.66 Å", "O1 and O5": "1 P at 1.52 Å, 1 Mn at 2.12 to 2.25 Å and 1 Ca at 2.39 Å", "O2": "2 P at 1.58 and 1.66 Å (143° apart) and 1 Ca at 2.54 Å", "O3, O4, O7, O10 and O14": "1 P at 1.50 to 1.52 Å and 1 Mn at 1.86 to 1.90 Å (P–O–Mn 139 to 165°)", "O6": "2 P at 1.58 and 1.61 Å (135° apart)", "O8": "1 P at 1.50 Å and 2 Ca at 2.41 and 2.78 Å", "O9 and O12": "1 P at 1.54 Å and 2 Mn (1 at 1.94 to 1.95 and 1 at 2.39 to 2.48 Å)", "O11": "1 P at 1.53 Å, 1 Mn at 1.93 Å (P–O–Mn 157°) and 1 Ca at 2.55 Å", "O13": "1 P at 1.49 Å and 1 Ca at 2.38 Å"}, "shortest_distances_of_other_pairs_Å": {"Ca–P": 3.03, "Mn–Mn": 3.46, "Ca–Mn": 3.65}, "lowest_mixture_of_other_formulas": [{"formula": "MnPO4", "space_group": "P2_1/c", "share_of_atoms": 0.571, "formation_energy_eV_per_atom": -2.34, "structure_is_by_analogy": true}, {"formula": "CaP2O6", "space_group": "Cc", "share_of_atoms": 0.429, "formation_energy_eV_per_atom": -2.82}], "energy_above_that_mixture_meV_per_atom": 49}, "structure": {"cell": {"a": 5.108, "b": 6.163, "c": 9.363, "alpha": 102.34, "beta": 98.05, "gamma": 105.08}, "sites": [["Ca", "1a", 0.0037, 0.0031, 0.0024], ["Mn", "1a", 0.4565, 0.4939, 0.3357], ["Mn", "1a", 0.9039, 0.9721, 0.6042], ["P", "1a", 0.0449, 0.4974, 0.586], ["P", "1a", 0.3275, 0.969, 0.3632], ["P", "1a", 0.4255, 0.8991, 0.82], ["P", "1a", 0.917, 0.5557, 0.1197], ["O", "1a", 0.0877, 0.394, 0.147], ["O", "1a", 0.1016, 0.8246, 0.2169], ["O", "1a", 0.187, 0.0103, 0.4925], ["O", "1a", 0.1972, 0.4653, 0.4603], ["O", "1a", 0.2186, 0.0309, 0.7933], ["O", "1a", 0.2642, 0.6294, 0.7365], ["O", "1a", 0.4735, 0.1867, 0.3216], ["O", "1a", 0.5108, 0.9246, 0.9843], ["O", "1a", 0.5334, 0.8315, 0.3898], ["O", "1a", 0.658, 0.5091, 0.185], ["O", "1a", 0.686, 0.961, 0.7562], ["O", "1a", 0.8428, 0.6382, 0.557], ["O", "1a", 0.8698, 0.593, 0.9676], ["O", "1a", 0.8779, 0.2722, 0.6106]], "relaxed_in": "r²SCAN+U (U = 1.7 eV on Mn)", "before_relaxation": {"source": "a calculated one from the Materials Project", "space_group": "P1", "cell": {"a": 5.164, "b": 6.233, "c": 9.507, "alpha": 102.13, "beta": 98.26, "gamma": 104.8}, "sites": [["Ca", "1a", 0, 0, 0], ["Mn", "1a", 0.4601, 0.4939, 0.3388], ["Mn", "1a", 0.9019, 0.9725, 0.6023], ["P", "1a", 0.0471, 0.498, 0.5861], ["P", "1a", 0.3271, 0.9688, 0.3632], ["P", "1a", 0.4244, 0.8991, 0.8177], ["P", "1a", 0.9193, 0.5562, 0.1226], ["O", "1a", 0.086, 0.3917, 0.149], ["O", "1a", 0.1103, 0.8241, 0.2153], ["O", "1a", 0.1811, 0.012, 0.4881], ["O", "1a", 0.1993, 0.4609, 0.4627], ["O", "1a", 0.217, 0.0303, 0.7912], ["O", "1a", 0.2638, 0.6306, 0.7359], ["O", "1a", 0.4766, 0.1841, 0.3217], ["O", "1a", 0.5112, 0.9237, 0.9807], ["O", "1a", 0.5325, 0.8331, 0.3954], ["O", "1a", 0.6621, 0.5181, 0.1881], ["O", "1a", 0.6848, 0.9598, 0.7554], ["O", "1a", 0.8447, 0.6374, 0.554], ["O", "1a", 0.8687, 0.593, 0.9712], ["O", "1a", 0.8793, 0.2767, 0.6132]]}}, "notes_on_the_results": {"notes": ["The lowest orders that were compared lie within 1 meV per magnetic atom of each other, so in this method the crystal would order only below about 10 K, if at all, unless other pairs of spins couple more strongly.", "Through its 7 O, Ca shares edges with 1 Mn and 3 P, and corners with 2 Ca, 1 Mn and 2 P. Through its 6 O, Mn1 shares an edge with 1 Mn, and corners with 1 Ca and 6 P. Through its 6 O, Mn2 shares edges with 1 Ca and 1 Mn, and corners with 6 P. Through its 4 O, each P shares edges with 0 to 2 Ca, and corners with 0 to 1 Ca, 2 to 4 Mn and 1 P (P–O–P 135 to 143°).", "Another structure of this formula, one from the Materials Project in space group P1 too but with its atoms arranged differently, lies 22 meV per atom below the crystal. That structure has a formation energy of −2.518 eV per atom and 12.1 Å³ per atom, and is listed with 21 atoms in its primitive cell. On its own mesh of k-points, that structure's gap is 1.4 eV in r²SCAN+U (a full calculation may find another magnetic order, and a gap that differs by about 1 eV).", "The magnetic order is undecided, since the lowest states are too close to rank with confidence.", "The gap depends on the order: in r²SCAN+U and on the same k-points, another state, with opposed spins and no net moment, has a gap that is 0.05 eV wider.", "Occupations of the d shells' natural orbitals, out of 1 for each spin, with U = 1.7 eV on Mn: Mn1, majority 1.00, 0.99 × 2, 0.98, 0.40 and minority 0.23, 0.11, 0.10, 0.07, 0.05; Mn2, majority 0.99 × 3, 0.98, 0.40 and minority 0.23, 0.13, 0.09, 0.06 × 2.", "The electrons with a U may settle in several states, and this is the lowest that a search found in this cell.", "The band gap is indirect, from the zone-boundary point k = (0, 0.5, −0.5) to the zone-boundary point k = (0.5, 0, −0.5). Both edges of the gap belong to the majority spin. The least direct gap within one spin lies at the zone-boundary point k = (0, 0, 0.5). Here k is in the reciprocal axes of the conventional cell."]}, "run_times": {"relaxation_and_ground_state": ["The learned potential PET-OMat, first guess at the structure, which DFT may not use (21 atoms): 19 s on 4 vCPUs (AMD EPYC).", "r²SCAN+U single point, 22 runs (spin-polarised): from 10 s (21 atoms, 30 k-points, light settings) to 92 s (42 atoms, 72 k-points) on 16 vCPUs (AMD EPYC), summing to 7.7 min.", "r²SCAN+U single point, 7 runs (21 atoms, 24 k-points, spin-polarised, light settings): 25 to 30 s each on 4 vCPUs (AMD EPYC), summing to 3.1 min.", "r²SCAN+U search for the lowest filling of the orbitals, 2 runs (21 atoms, 12 k-points, spin-polarised, light settings): 25 to 48 s each on 4 vCPUs (AMD EPYC).", "r²SCAN+U relaxation (21 atoms, 40 k-points, spin-polarised, 8 steps): 43 s on 16 vCPUs (AMD EPYC).", "r²SCAN+U single point with band energies, 3 runs (21 atoms, 144 k-points, spin-polarised): from 54 s (bands at 30 k-points) to 72 s (bands at 130 k-points) on 16 vCPUs (AMD EPYC), summing to 3.1 min.", "Together these used 3.4 vCPU-hours."]}}